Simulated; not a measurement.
{"property": "capture of carriers at a defect's level", "host": "germanium", "formula": "Ge", "space_group": "Fd-3m", "defect": "Bi on a site of Ge next to an interstitial O", "symbol": "Bi_Ge–O_i", "level": "(0/-1)", "series": ["Capture at the levels of Bi_Ge–O_i in germanium", "Capture at the (0/-1) level of Bi_Ge in germanium, alone and with a neighbouring defect", "Capture at the (0/-1) level of O_i in germanium, alone and with a neighbouring defect"], "method": "Every value is calculated by DFT, and not measured, in our plane-wave PAW DFT code. Each is under its method's name: the screened hybrid HSE06; DD-r²SCAN, which is r²SCAN with a share of 1/ε∞ = 0.065 of unscreened exact exchange; the middle-range hybrid HISS; or plain r²SCAN, whose gap is too narrow. The cell has 216 sites, on the measured lattice (at 298 K, doi:10.1107/S0021889875010965), with a shifted 2×2×2 k-mesh and smooth cutoffs centred on 510 eV (HSE06 and HISS) and 540 eV (DD-r²SCAN and r²SCAN). The defect's runs and the band edges take large frozen cores for Ge. Each charge's start came from a search of many sites, shapes and spins in r²SCAN and HSE06, on an earlier build. HSE06 relaxed those starts. To find two states that a downhill path joins, one charge's structure is then given the other charge and relaxed. Each method relaxed both states at those spins, and followed each along the line through the minima, with closed shells kept unpolarised. Lower electronic states were searched for at both minima's structures, and not at the other points. The points take a looser SCF tolerance than the default, which moved a test's energy by under 0.2 meV. Where the carrier leaves its orbital on the defect, the difference of the two curves is extended as a straight line. Levels have Kumagai and Oba's correction (Phys. Rev. B 89, 195205), and count from that method's own band edges. Cross-sections follow Alkauskas, Yan and Van de Walle (Phys. Rev. B 90, 075202), on each method's anharmonic curves. All take HSE06's electron–phonon coupling with the bands within 26 meV of the edge, uncorrected for the cell's charge, and a point charge's Sommerfeld factor at HSE06's harmonic mean mass. That analysis is by our own code. There is no spin–orbit coupling, dispersion term, vibrational entropy or narrowing of the gap by vibrations.", "lab_check": {"result": "This kind missed most of the marks that were set before it was compared with measurements. Only its levels passed. The figures are HSE06's, mostly for Si, Ge and GaN, and no gate oxide or silicon nitride was checked.", "levels": "Passed in HSE06 and DD-r²SCAN, and missed in the other two. 55 of 57 were found, and missed by 0.13 eV on average (10% of the gap), and by up to 0.67. DD-r²SCAN's missed by 0.13, HISS's by 0.18 and r²SCAN's by 0.28. Differences within a host missed by 0.14 eV, which is 90% of their mean size, though those over 0.2 eV had the right sign in 93% of pairs. The only three in oxides (Ga₂O₃ and ZnO) were all about 0.4 eV too shallow (34 to 71% of their depth). HSE06's gaps of GaN and AlN are 8% too narrow, and the other hybrids' 5 to 16% too wide. Oxides' gaps may be further off.", "relaxation_energies": "Missed. 20 were too large by 0.17 eV on average (53% of the measured mean), as an offset and not a factor, and the other hybrids' were larger still. In GaN about 0.07 eV of that comes from how the measured ones are defined. Changes within a host were good to 28%, and those over 0.1 eV had the right sign in 96% of pairs. Ten phonon energies were 37% too low, largely as they leave out the ions beyond the cell.", "light": "Missed. All 16 energies were too low, by 0.45 eV on average (17%; DD-r²SCAN's missed by 12% and HISS's by 11%) and by up to 1.3 in ZnO, though changes over 0.2 eV within a host all had the right sign. Ten widths in GaN were within 11% on average, but their order was unreliable.", "cross_sections": "Missed badly. 30 of 44 got a value. The 16 that release under three times their relaxation energy were off by a median factor of 10, and by up to 10⁵. The other 14 were off by a median factor of about 6,000, and by up to 10¹⁰ or more, nearly all too low, as were all 7 at attractive centres.", "barriers": "Missed. The cross-sections' own had a value for only 11, which missed by 0.02 eV on average, or as much as their size. Of the 16 classical barriers on the curves, 8 were under 0.1 eV, and the rest were 0.12 to 2.3 eV. So a high barrier or a small cross-section here doesn't show that the real capture is slow."}, "known_error": "A random sample, of 69 levels of 25 defects, was repeated in HSE06 in a cell about twice as large, at one k-point. In gaps over 2 eV the levels moved by 0.3% of the gap on average, the relaxation energies by 1.5% of their mean and the barriers by 5% of theirs. In narrower gaps those were 1.3%, 7% and 27%, the last mostly in a few cases. Cross-sections typically moved under twofold, but at worst by over 10⁵ (in Ge). By the later, fuller set of those repeats, about one in nine distances between the minima, and one in seven Huang–Rhys factors, moved by 10% or more. Searching 26 crossings in all coordinates changed their barriers by about 20% of their mean, and lowered 5 by over 0.1 eV. In a small cell, VASP's HSE06 repeated 172 sums of the two relaxation energies to 0.3% of their mean in the wider gaps, and to 0.5% in the narrower. In one more it ended in another electronic state, and was 55% higher. A barrier that rests on an extended curve is rough. Searching 61 defects again, with three times the random moves, found a lower state at 7 of their 183 stable charges (4%).", "definitions": "Q is the mass-weighted distance along the straight line from the higher charge's minimum (x = 0) to the lower's (x = 1). A charge's relaxation energy is its energy at the other's structure above its own minimum. Its phonon energy is from the cell's curvature along Q about that minimum, and its Huang–Rhys factor counts the phonons in its relaxation. A barrier on the curves is the least classical energy at which the two states meet, with the carrier at its band's edge. Tunnelling or a crossing off the line can make a real activation energy far lower, and a repulsive centre's field adds to it. Marcus's is (released − λ)²/4λ, for the mean relaxation energy λ, where the two are within twofold. A capture is inverted if it releases more than the final charge's relaxation energy. Light's energies are vertical ones, between the level and that band's edge. They're given where they lie in the gap and both charges keep the carrier on the defect, and don't show that it glows. A width is at half height, for a Gaussian. It takes one vibration along the line for all those in the cell, and so is narrower than they would give wherever soft and stiff ones both take part. A cross-section is for direct capture by many phonons alone, into one final structure, and is the coefficient over √(3kT/m), with the density-of-states mass. It leaves out capture through excited or hydrogen-like states, other vibrations, Auger capture and light, so a real one can be far larger. The carrier is taken to be in its band, though many oxides trap holes by themselves. A host's atom between the sites, with an empty site beside it, has sometimes just swung aside by about 1 Å, with its bonds whole. A small v is a vacancy.", "notes_with_values_in_HSE06_unless_they_name_another_method": ["Some of these results are doubtful; see the notes after them."], "band_gap_eV": {"HSE06": 0.79, "DD-r²SCAN": 0.7, "HISS": 1.06, "r²SCAN": 0.45}, "level_above_valence_band_eV": {"HSE06": 0.35, "DD-r²SCAN": 0.34, "HISS": 0.64, "r²SCAN": 0.18}, "distance_between_the_minima_u½Å": {"HSE06": 4.55, "DD-r²SCAN": 4.74, "HISS": 4.87, "r²SCAN": 4.67}, "longest_move_of_an_atom_Å": {"HSE06": 0.41, "DD-r²SCAN": 0.44, "HISS": 0.46, "r²SCAN": 0.43}, "states": [{"charge": 0, "net_spin_μB": 1, "structure_in_HSE06": "One Bi lies 0.35 Å from a 4-fold site of Ge, with 1 O at 2.60 Å and 4 Ge at 2.65 to 3.08 Å. One O lies between the sites, with 2 Ge at 1.79 Å. Those two atoms are 2.60 Å apart.", "relaxation_energy_eV": {"HSE06": 0.23, "DD-r²SCAN": 0.22, "HISS": 0.33, "r²SCAN": 0.17}, "phonon_energy_meV": {"HSE06": 10, "DD-r²SCAN": 9, "HISS": 10, "r²SCAN": 8}, "Huang_Rhys_factor": {"HSE06": 24.0, "DD-r²SCAN": 24.0, "HISS": 33.0, "r²SCAN": 21.0}}, {"charge": -1, "net_spin_μB": 0, "structure_in_HSE06": "One Ge lies between the sites, with 1 O at 1.83 Å and 4 Ge at 2.44 to 2.93 Å. One Bi lies 0.44 Å from a 4-fold site of Ge, with 1 O at 2.51 Å and 4 Ge at 2.68 to 3.32 Å. One O lies between the sites, with 2 Ge at 1.79 to 1.83 Å and 1 Bi at 2.51 Å. A 4-fold site of Ge is empty, 1.27 Å from the Ge, 2.05 Å from the Bi and 1.32 Å from the O.", "relaxation_energy_eV": {"HSE06": 0.41, "DD-r²SCAN": 0.42, "HISS": 0.49, "r²SCAN": 0.37}, "phonon_energy_meV": {"HSE06": 15, "DD-r²SCAN": 15, "HISS": 16, "r²SCAN": 15}, "Huang_Rhys_factor": {"HSE06": 27.0, "DD-r²SCAN": 27.0, "HISS": 30.0, "r²SCAN": 24.0}}], "electron_capture": {"reaction": "Bi_Ge–O_i(0) + e⁻ → Bi_Ge–O_i(-1)", "centre": "neutral", "energy_released_eV": {"HSE06": 0.44, "DD-r²SCAN": 0.37, "HISS": 0.43, "r²SCAN": 0.27}, "barrier_rests_on_an_extended_curve_in": "HSE06 and r²SCAN", "barrier_on_the_curves_eV": {"HSE06": 0.0, "DD-r²SCAN": 0.0, "HISS": 0.0, "r²SCAN": 0.01}, "Marcus's_barrier_eV": {"HSE06": 0.01, "DD-r²SCAN": 0.0, "HISS": 0.0}, "absorbed_light_that_frees_the_carrier_eV": {"HSE06": 0.67, "DD-r²SCAN": 0.59, "HISS": 0.75, "r²SCAN": 0.44}, "direct_multiphonon_cross_section_at_300_K_cm²": {"HSE06": 1.3e-14, "DD-r²SCAN": 1.1e-14, "HISS": 1e-14, "r²SCAN": 6.4e-15}, "its_range_among_the_hybrids_in_decades": 0.1, "in_HSE06": {"coupling_eV_per_u½Å": 0.011, "coupling_taken_at": "Bi_Ge–O_i(-1)", "Sommerfeld_factor_at_300_K": 1.0, "coefficient_at_300_K_cm³_per_s": 3.3e-07, "cross_section_cm²": {"150 K": 2.5e-14, "450 K": 8.7e-15}, "its_activation_energy_near_300_K_eV": -0.03}}, "hole_capture": {"reaction": "Bi_Ge–O_i(-1) + h⁺ → Bi_Ge–O_i(0)", "centre": "attractive", "energy_released_eV": {"HSE06": 0.35, "DD-r²SCAN": 0.34, "HISS": 0.64, "r²SCAN": 0.18}, "barrier_rests_on_an_extended_curve_in": "HSE06, DD-r²SCAN, HISS and r²SCAN", "barrier_on_the_curves_eV": {"HSE06": 0.04, "DD-r²SCAN": 0.04, "HISS": "0.1 to 0.6, by where the extension begins", "r²SCAN": 0.0}, "Marcus's_barrier_eV": {"HSE06": 0.0, "DD-r²SCAN": 0.0, "HISS": 0.03}, "emitted_light_eV": {"HSE06": 0.12, "DD-r²SCAN": 0.11, "HISS": 0.31}, "its_width_at_0_K_eV": {"HSE06": 0.09, "DD-r²SCAN": 0.08, "HISS": 0.12}, "absorbed_light_that_frees_the_carrier_eV": {"HSE06": 0.76}, "doubts_on_the_cross_section": "An attractive centre often captures much faster through its hydrogen-like states.", "direct_multiphonon_cross_section_at_300_K_cm²": {"HSE06": 9.2e-15, "DD-r²SCAN": 9.5e-15}, "its_range_among_the_hybrids_in_decades": 0.0, "in_HSE06": {"coupling_eV_per_u½Å": 0.027, "coupling_taken_at": "Bi_Ge–O_i(-1)", "Sommerfeld_factor_at_300_K": 3.2, "coefficient_at_300_K_cm³_per_s": 1.7e-07, "cross_section_cm²": {"150 K": 7.6e-15, "450 K": 8.7e-15}, "its_activation_energy_near_300_K_eV": 0.0}}, "agreement_between_methods": {"the_level_lies": {"in the gap's lower half": "HSE06, DD-r²SCAN and r²SCAN", "in the gap's upper half": "HISS"}, "the_lower_barrier_on_the_curves_is": {"neither, within 0.05 eV or both too high": "HSE06, DD-r²SCAN and r²SCAN"}, "the_electron's_capture_is": {"inverted": "HSE06", "not inverted": "DD-r²SCAN, HISS and r²SCAN"}, "the_hole's_capture_is": {"inverted": "HSE06, DD-r²SCAN, HISS and r²SCAN"}, "range_of_λ_among_the_hybrids_as_percent_of_its_mean": 26}, "atoms_in_HSE06": {"orbital_that_takes_the_carrier": "By Löwdin's projections at x = 0.5 and one k-point, which can make like atoms differ, it has 34% on Ge1 (mostly p) and 6% on Ge11 (mostly p), and 13% on the half of the atoms that is furthest from the defect.", "bonds_and_near_distances_that_change_most_Å_from_0_to_-1": ["Ge1–Bi1 3.077 → 3.324", "Bi1–O1 2.598 → 2.513", "Ge1–O1 1.792 → 1.830", "Ge1–Ge10 2.409 → 2.441", "Ge1–Ge9 2.409 → 2.440", "Ge8–Ge11 2.471 → 2.497"], "columns": "atom | place at x = 0, in Å from the defect's middle | move to x = 1, in Å | moments at x = 0 and 1, in μB", "nearest_atoms": ["O1 | -0.91 -0.03 -0.92 | -0.02 0.04 -0.03 | 0.03 0.00", "Bi1 | 0.91 0.03 0.92 | -0.08 0.05 -0.09 | 0.02 0.00", "Ge1 | -0.88 1.76 -0.88 | -0.29 0.06 -0.29 | 0.35 0.00", "Ge2 | -2.10 -0.70 -2.09 | 0.01 -0.06 0.01 | 0.03 0.00", "Ge3 | 2.60 1.18 2.61 | -0.04 -0.03 -0.04 | 0.00 0.00", "Ge4 | -0.45 -1.74 2.44 | 0.02 0.02 -0.01 | 0.02 0.00", "Ge5 | 2.44 -1.74 -0.45 | -0.01 0.02 0.01 | 0.02 0.00", "Ge6 | -0.44 -1.87 -3.40 | 0.02 -0.02 0.00 | 0.01 0.00", "Ge7 | -3.40 -1.87 -0.44 | 0.00 -0.02 0.02 | 0.01 0.00", "Ge8 | -3.23 1.14 -3.23 | 0.05 0.01 0.05 | 0.03 0.00", "Ge9 | 1.10 2.67 -1.92 | -0.05 -0.05 0.10 | 0.05 0.00", "Ge10 | -1.92 2.66 1.10 | 0.10 -0.05 -0.05 | 0.05 0.00", "Ge11 | -4.66 -0.28 -4.66 | 0.02 0.03 0.02 | 0.03 0.00"]}, "curves_in_HSE06": {"columns": "x | Q in u½Å | the cell's energy in eV above its own minimum, of Bi_Ge–O_i(0) | of Bi_Ge–O_i(-1). Brackets mark a point that the curve leaves out, as one charge's electrons are changing their state there or before it, and a dash one that wasn't obtained.", "points": ["-2.92 | -13.26 | (2.210) | –", "-2.19 | -9.95 | (0.738) | –", "-1.46 | -6.63 | (0.147) | (0.696)", "-0.73 | -3.32 | 0.100 | (0.713)", "0.00 | 0.00 | 0.000 | 0.411", "0.25 | 1.14 | 0.014 | 0.257", "0.50 | 2.27 | 0.057 | 0.125", "0.75 | 3.41 | 0.129 | 0.034", "1.00 | 4.55 | 0.230 | 0.000", "1.52 | 6.91 | (0.545) | 0.175", "1.94 | 8.85 | (1.011) | 0.630", "2.37 | 10.76 | (1.800) | 1.436", "2.77 | 12.59 | – | 2.662"]}, "host_crystal": {"primitive_cell_Å": ["0.0000 2.8289 -2.8289", "-2.8285 -2.8288 0.0000", "0.0000 2.8289 2.8289"], "supercell_matrix": [[3, 6, 3], [3, 0, 3], [3, 0, -3]], "nearest_image_Å": 17, "means_over_directions_in_HSE06": {"optical_permittivity": 15.36, "static_permittivity": 15.4}, "masses_of_one_band_and_valley_in_HSE06": {"electron": {"density_of_states": 0.21, "harmonic_mean": 0.12}, "hole": {"density_of_states": 0.39, "harmonic_mean": 0.077}}}, "notes_on_the_results": {"notes_with_values_in_HSE06_unless_they_name_another_method": ["Bi_Ge–O_i(0) is never the lowest charge (a negative U), by at least 0.37 eV: +1 and -1 are equal at 0.72 eV from the valence band's edge.", "In the search for starts this pair at 0 lay above its separated parts at every Fermi level, so there it isn't bound, and would last only while they can't move.", "In HISS the range of the hole's barrier includes an extension from a point at which two orbitals seem to mix, which tends to be too high.", "In r²SCAN the curves leave out one or more points at or between the minima, from where the energy or slope breaks from their trend, so barriers beyond that are less sure."]}, "run_times": ["HSE06 relaxation and search for lower electronic states in our DFT code, 3 runs (217 atoms): 54 to 96 s each on one H100.", "HSE06 in our DFT code: both charges' relaxations, the points of both curves, and the searches for lower electronic states (217 atoms): 686 s on one H100.", "HSE06 relaxation of the perfect supercell, and band edges in the primitive cell, in our DFT code (216 atoms): 19 s on one H200.", "HSE06 electron–phonon couplings with the band edges in our DFT code (217 atoms): 183 s on one H100.", "DD-r²SCAN in our DFT code: both charges' relaxations, the points of both curves, and the searches for lower electronic states (217 atoms): 953 s on one H100.", "DD-r²SCAN relaxation of the perfect supercell, and band edges in the primitive cell, in our DFT code (216 atoms): 22 s on one H200.", "HISS in our DFT code: both charges' relaxations, the points of both curves, and the searches for lower electronic states (217 atoms): 713 s on one H100.", "HISS relaxation of the perfect supercell, and band edges in the primitive cell, in our DFT code (216 atoms): 33 s on one H200.", "r²SCAN in our DFT code: both charges' relaxations, the points of both curves, and the searches for lower electronic states (217 atoms): 7,276 s on 32 vCPUs (Intel Xeon 6975P-C).", "r²SCAN relaxation of the perfect supercell, and band edges in the primitive cell, in our DFT code (216 atoms): 107 s on 32 vCPUs (AMD EPYC)."]}